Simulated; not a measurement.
{"formula": "Tl2GeSe3", "space_group": "P-1", "property": "point defect", "of": {"defect": "Se on Tl's site", "site": ["Tl", "2i", 0.1126, 0.4422, 0.3322]}, "method": {"name": "DD-RSH-CAM supercell at one k-point, with the atoms held where r²SCAN+rVV10 left them after a search in PBEsol, and corrected for its size", "program": "VASP 6.6.1, with our DFT code for the band gap and the permittivities, our DFT code for the step to the valence-band top, and pydefect 0.10.1 for the correction", "known_error": "This sort of defect wasn't checked systematically, but donors' levels deeper than 0.1 eV were 0.4 eV from measured ones on average, and anion vacancies' 0.2 eV. Any check of this hybrid's levels against measurement, here or in the notes, used r²SCAN's step from the supercell's highest filled level to the valence-band top. None was repeated with the hybrid's own step, which is used here. That step is calculated in our DFT code, and is taken to be the same in VASP."}, "notes": ["Charges from +3 to −1 were calculated, in a supercell of 48 atoms whose images lie 11.2 Å apart. There, at one mean-value k-point, away from Γ, VASP relaxed 20 defect structures with PBEsol, and then, with r²SCAN+rVV10, the best at each charge that the defect held. A relaxation stops, often at its first step in the second functional, once it is predicted to gain under 4 meV more in the first or 8 meV in the second, and that gain is counted. One that runs out of steps may have up to 50 meV left. The size correction (after Kumagai and Oba) uses a static permittivity of 15 to 28 by axis. Of two sites it is on the one that is lowest at a charge of +3, by 0.13 eV in PBEsol. Its other charges were started only there, and on another site its levels may differ.", "Only the nearest neighbours are listed, so longer bonds may be left out.", "The remaining notes are on the crystal's structure and ground state.", "The gap in r²SCAN+rVV10 is typically 20 to 30% too narrow, by our tests."], "values": {"host_band_gap_eV": 1.74, "stable_charges": [1, -1], "transition_levels": [{"charges": "+1/-1", "above_valence_band_eV": 0.83, "below_conduction_band_eV": 0.91}]}, "structure": {"cell": {"a": 6.893, "b": 6.885, "c": 8.728, "alpha": 91.09, "beta": 110.97, "gamma": 113.61}, "sites": [["Tl", "2i", 0.1126, 0.4422, 0.3322], ["Tl", "2i", 0.2503, 0.1778, 0.8938], ["Ge", "2i", 0.4318, 0.0483, 0.3126], ["Se", "2i", 0.2245, 0.9656, 0.4932], ["Se", "2i", 0.2357, 0.7755, 0.0794], ["Se", "2i", 0.4842, 0.6025, 0.7353]], "relaxed_in": "r²SCAN+rVV10", "starting_structure": "a calculated one from the Materials Project"}, "ground_state": {"method": "r²SCAN+rVV10", "program": "our DFT code", "energy_above_hull_meV_per_atom": 0, "magnetic_order": "none"}, "notes_on_the_results": {"notes": ["VASP then ran DD-RSH-CAM on three of the defect's structures and on the perfect cell, with the atoms held. Those are the states that were stable in r²SCAN or might become so, and the hybrid hasn't tested any other charge. The valence-band top is the perfect cell's highest level, moved by DD-RSH-CAM's own step from its k-point to the true top, and the gap of 1.7 eV is DD-RSH-CAM's by our DFT code. These values leave out spin–orbit coupling, which narrows the ground state's gap by 0.04 eV. The step from the perfect cell's highest filled level to the valence-band top is 0.34 eV, by two DD-RSH-CAM runs in our DFT code on r²SCAN+rVV10's structures: the perfect supercell at its one k-point, and the crystal's own cell on a k-mesh. Having only one k-point shifts that level, usually downwards through the exact exchange, and counting the step from it cancels that error. DD-RSH-CAM's share of exact exchange falls from 100% at short range to 12% at long range, which is the inverse of the crystal's electronic permittivity, and is half way between at 0.4 Å.", "As the Fermi level rises through the gap, the defect's charge goes from +1 to −1. (+1/−1) lies 0.83 eV above the valence-band top and 0.91 eV below the conduction-band bottom. It takes more than one electron at once (negative U), and there the charge 0 lies 0.17 eV higher.", "At a charge of +1, it has 5 Se at 2.36 to 3.65 Å, where Tl had 8 Se at 3.17 to 3.84 Å (of which 3 Se are now 4.09 to 4.80 Å away), and lies 1.1 Å off the site. At a charge of −1, it has 4 Se at 2.39 to 3.81 Å, where Tl had 8 Se at 3.17 to 3.84 Å (of which 4 Se are now 3.72 to 5.35 Å away), and lies 1.9 Å off the site.", "Any figure here that rests on the energy at a charge of +3 may be only rough. The size correction takes the defect for one point charge, which fits at least one of its states there poorly."]}, "run_times": {"this_property": ["Our DFT code, r²SCAN DFPT permittivity and Born charges with their ground state (12 atoms, 80 k-points, 180-point k-mesh for the density and further k-points of its own for the field's response): 4.5 min on 16 vCPUs (Intel Xeon).", "Our DFT code, RPA@r²SCAN dielectric matrix at one q-point with its ground state (12 atoms, 2 k-points, 1,451 empty bands, 150 eV screening cutoff): 73 s on 16 vCPUs (Intel Xeon).", "Our DFT code, DD-RSH-CAM single point (12 atoms, 48 k-points): 2.7 min on 32 vCPUs (Intel Xeon).", "Our DFT code, DD-RSH-CAM's screened stand-in single point with band energies (12 atoms, 48 k-points, bands at 5 k-points): 5.2 min on 32 vCPUs (Intel Xeon).", "Our DFT code, r²SCAN single point (12 atoms, 36 k-points): 15 s on 4 vCPUs (AMD EPYC).", "Our DFT code, r²SCAN single point (12 atoms, 120 k-points): 12 s on 16 vCPUs (AMD EPYC).", "Our DFT code, r²SCAN single point with band energies, 3 runs (12 atoms, 36 k-points): from 11 s (bands at 75 k-points) to 15 s (bands at 106 k-points) on 16 vCPUs (AMD EPYC), summing to 39 s.", "Our DFT code, HSE06 single point with band energies (12 atoms, 48 k-points, bands at 5 k-points): 2.6 min on 32 vCPUs (Intel Xeon).", "Our DFT code, r²SCAN single point with band energies (12 atoms, 60 k-points, bands at 4 k-points): 34 s on 4 vCPUs (Intel Xeon).", "Our DFT code, r²SCAN DFPT Γ-point phonons, permittivity and Born charges with their ground state (12 atoms, 80 k-points, 180-point k-mesh for the density and further k-points of its own for the field's response): 2.4 min on 16 vCPUs (AMD EPYC).", "Our DFT code, r²SCAN DFPT Γ-point phonons with their ground state (12 atoms, 280 k-points): 3.2 min on 16 vCPUs (AMD EPYC).", "pydefect, finite-size charge corrections, 22 runs: 2 to 4 s each on 4 vCPUs, summing to 58 s.", "Our DFT code, DD-RSH-CAM single point of the perfect supercell for the step to the valence-band top (48 atoms, 1 k-point): 33 s on 16 vCPUs (Intel Xeon).", "Our DFT code, DD-RSH-CAM single point with band edges for the step to the valence-band top (12 atoms, 80 k-points): 48 s on 16 vCPUs (Intel Xeon).", "Its runs, timed or not, include those on the perfect crystal, and the semilocal search for the defect's structures."]}}